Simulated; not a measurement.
{"formula": "Ba3Y2WO9", "space_group": "Immm", "property": "lattice thermal conductivity", "of": {"temperature_K": 300}, "method": {"name": "harmonic phonons by finite displacements in r²SCAN", "program": "Our DFT code for the forces and phonopy 4.13 for the interpolation, with our own scripts for the force constants and sums", "known_error": "In our tests of r²SCAN, 11 of 136 crystals with a measured structure had an imaginary mode, and in 7 crystals whose lowest mode was at 20i to 73i cm⁻¹, VASP's lay within 9 cm⁻¹ of it."}, "notes": ["The values leave out spin–orbit coupling.", "The remaining notes are on the crystal's structure and ground state.", "The gap in r²SCAN is typically 20 to 30% too narrow, by our tests."], "caution": "Some of these results are doubtful; see the notes after them.", "values": {"conductivity_W_per_m_K": null}, "structure": {"cell": {"a": 6.032, "b": 8.546, "c": 18.089}, "sites": [["Ba", "4g", 0, 0.2364, 0], ["Ba", "8l", 0, 0.2596, 0.3387], ["Y", "2b", 0, 0.5, 0.5], ["Y", "2c", 0.5, 0.5, 0], ["Y", "4i", 0, 0, 0.172], ["W", "4j", 0.5, 0, 0.3348], ["O", "4h", 0, 0.2464, 0.5], ["O", "8l", 0, 0.2731, 0.1695], ["O", "8m", 0.2497, 0, 0.0897], ["O", "8m", 0.2705, 0, 0.2608], ["O", "8m", 0.2749, 0, 0.4106]], "relaxed_in": "r²SCAN", "starting_structure": "a calculated one from the Materials Project"}, "ground_state": {"method": "r²SCAN", "program": "our DFT code", "energy_above_hull_meV_per_atom": 13, "magnetic_order": "none"}, "notes_on_the_results": {"notes": ["No conductivity was calculated, since the Boltzmann equation needs every phonon to be real.", "There are imaginary modes at 5 of the 5 wavevectors that were calculated. The lowest calculated mode is 116i cm⁻¹ at Γ. It has 99% of its kinetic energy on O. O moves furthest. So the crystal would distort at 0 K, unless zero-point motion prevents it. Heat can make such a structure stable, which harmonic phonons can't show.", "The remaining notes are on the crystal's structure and ground state.", "The crystal lies 13 meV per atom above another structure of this formula, one built by analogy with a form of Ba₃Lu₂MoO₉, in space group P-3m1."]}, "run_times": {"this_property": ["Our DFT code, r²SCAN single point, 129 runs: from 21 s (30 atoms, 72 k-points) to 2.0 min (60 atoms, 36 k-points) on 16 vCPUs, summing to 2.5 h.", "Our DFT code, r²SCAN DFPT permittivity and Born charges with their ground state (30 atoms, 48 k-points, further k-points of its own for the field's response): 87 s on 16 vCPUs (Intel Xeon).", "phonopy, phonon spectrum and thermal properties from given force constants (30 atoms): 9 s on 4 vCPUs (AMD EPYC).", "phonopy, phonon density of states from given force constants (30 atoms): 4 s on 4 vCPUs (AMD EPYC).", "Together these used 40 vCPU-hours."]}}